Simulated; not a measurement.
{"formula": "Pt2Cu2Au3", "space_group": "P-1", "property": "Mössbauer parameters", "of": {"nucleus": "197Au"}, "method": {"name": "r²SCAN", "program": "dft", "known_error": "Those of linear gold(I) were 11 to 38% too small, and those of square-planar gold(III) up to 1.9 mm/s off, most of all where the measured one is near zero."}, "notes": ["Spin–orbit coupling is left out, which can move the gradients at and beside Pt and Au. In our tests it moved some heavy elements' by next to nothing, and Bi's in Bi₂Se₃ by over half.", "Where the asymmetry is near 1, the signs and Vzz's axis say little."], "structure": {"cell": {"a": 4.781, "b": 4.825, "c": 4.858, "alpha": 98.63, "beta": 99.35, "gamma": 99.63}, "sites": [["Pt", "2i", 0.2814, 0.1459, 0.5647], ["Cu", "2i", 0.1487, 0.5827, 0.3004], ["Au", "1a", 0, 0, 0], ["Au", "2i", 0.4137, 0.7011, 0.8512]], "relaxed_in": "r²SCAN", "starting_structure": "a calculated one from the Alexandria database"}, "values": {"sites": {"Au1": {"isomer_shift_mm_per_s": null, "quadrupole_splitting_mm_per_s": 1.46, "Vzz_1e21_V_per_m2": 12.2, "asymmetry": 0.91, "Vzz_axis": "at 57° to its shortest bond (to Au)"}, "Au2": {"isomer_shift_mm_per_s": null, "quadrupole_splitting_mm_per_s": 0.67, "Vzz_1e21_V_per_m2": 5.72, "asymmetry": 0.79, "Vzz_axis": "at 76° to its shortest bond (to Cu)"}}}, "ground_state": {"method": "r²SCAN", "program": "dft", "energy_above_hull_meV_per_atom": 79, "magnetic_order": "none"}, "notes_on_the_results": {"notes": ["The parameters are for atoms at rest. Velocities are for the γ ray of 77.3 keV. The splitting has the sign of eQVzz, for the ground level's tabulated quadrupole moment Q of +547 mb (Stone, IAEA, INDC(NDS)-0833, 2021). A site's number counts its element's sites in the structure's order.", "At Au1 the isomer shift comes out as +0.33 mm/s.", "At Au2 the isomer shift comes out as +0.37 mm/s.", "By Löwdin's projections in the DFT code, Au1's d orbitals hold 9.72 electrons, and dxy + dx²−y² − (dxz + dyz)/2 − dz² is −0.03, with z along the axis of Vzz; Au2's d orbitals hold 9.73 electrons, and dxy + dx²−y² − (dxz + dyz)/2 − dz² is −0.01, with z along the axis of Vzz. These counts move charge from anions to cations, so they compare only between sites with like neighbours, and to about 0.03 electron. A positive imbalance makes Vzz more positive, but uneven p orbitals, which aren't counted, often outweigh it.", "The isomer shift is against a source in Pt, from the density at the nucleus by a straight line that is fitted to the measured shifts of 12 sites. It misses those by nearly a fifth of their range, so the shift isn't given as a value."]}, "run_times": {"this_property": ["r²SCAN single point with electric field gradients (7 atoms, 4,284 k-points): 2.6 min on 16 vCPUs (Intel Xeon).", "r²SCAN single point with electric field gradients on a coarser k-mesh as a check (7 atoms, 1,980 k-points): 42 s on 16 vCPUs (Intel Xeon).", "r²SCAN single point (7 atoms, 910 k-points): 31 s on 16 vCPUs (AMD EPYC).", "Together these used 61 vCPU-minutes."]}}